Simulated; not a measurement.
{"formula": "CuCo(PO4)2", "space_group": "P2_1/m", "property": "altermagnetism and spin splitting", "method": {"name": "r²SCAN+U (U = 3 eV on Cu and 2.3 eV on Co)", "program": "dft", "known_error": "Its classing of a given order agreed with a second analysis for all 137 antiferromagnets in our tests, so it is as sure as the calculated order and structure."}, "notes": ["These values belong to the calculated collinear order, which may well not be the real one, and another order would have others.", "The remaining notes are on the crystal's structure and ground state.", "In our tests on oxides, the gap in r²SCAN with a U missed measured ones by 0.5 eV on average, and was about as often too wide as too narrow.", "r²SCAN+U can choose the wrong magnetic order, or give one to a crystal that really has none."], "values": {"is_altermagnet": false, "largest_spin_moment_within_a_sphere_μB": 2.99}, "structure": {"cell": {"a": 4.887, "b": 5.86, "c": 10.012, "beta": 95.73}, "sites": [["Cu", "2e", 0.1437, 0.25, 0.1928], ["Co", "2e", 0.4409, 0.25, 0.7057], ["P", "2e", 0.6062, 0.25, 0.4006], ["P", "2e", 0.9515, 0.25, 0.8919], ["O", "2e", 0.2513, 0.25, 0.8732], ["O", "2e", 0.2891, 0.25, 0.366], ["O", "2e", 0.6565, 0.25, 0.5522], ["O", "2e", 0.9035, 0.25, 0.0413], ["O", "4f", 0.2255, 0.5557, 0.1814], ["O", "4f", 0.2712, 0.537, 0.6623]], "relaxed_in": "r²SCAN+U (U = 3 eV on Cu and 2.3 eV on Co)", "starting_structure": "a calculated one from the Alexandria database"}, "ground_state": {"method": "r²SCAN+U", "program": "dft", "energy_above_hull_meV_per_atom": 105, "magnetic_order": "antiferromagnetic", "kind_of_order_is_decided_in_this_method": false}, "notes_on_the_results": {"notes": ["In the calculated order, spins are opposed in all of the Co–Co pairs at 4.89 Å and in half at 5.13 Å. The real crystal's pattern can be another.", "It isn't an altermagnet, since a translation takes one spin's atoms to the other's, which makes the two spins' bands the same at every k-point. None of the orders that were searched is one."]}}